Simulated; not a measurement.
{"formula": "TaPdPtCu", "space_group": "I-4m2", "property": "orbital make-up of the electronic states", "method": {"name": "r²SCAN, with Löwdin's projections of the states", "program": "our DFT code", "known_error": "In our tests on 61 crystals, our DFT code and VASP agreed within 0.05 eV on a centre and 1 point on a share nine times in ten, but another choice of orbitals often changes a share by 10 to 60% of itself, and typically moves a centre by 0.1 eV, or by 0.3 for an early metal's d and 0.7 for a metal's p."}, "notes": ["Our DFT code projects the states on free atoms' orbitals, made orthogonal by Löwdin's method, and our own script averages over energy, so counts and shares are approximate.", "A shell's centre is the mean energy of the middle 80% of its filled states, over all its element's atoms, and its marks are the means around their 10% and 90% points. Its count includes its share of the bonds, so a formally empty shell has one too.", "Energies are from the Fermi level, and states are counted down to −12 eV, or −17 for Ta 5d. A shell may have gaps between its marks, so its centre is a mean and needn't be a level. Weight in a distant band can pull a mark far out, and the centre too.", "Densities of states are of both spins, and are converged to about 5%, except beside narrow peaks and in dips. Those at the Fermi level are averaged over about 0.1 eV, so beside a steep edge they take in its tail.", "The rest of the states lies in shells that aren't named, such as most elements' outer s, or in no orbital, as between the atoms. Most metals' empty p shells aren't projected on, so their neighbours' counts and shares take in part of that weight.", "These states are calculated without spin–orbit coupling, which would split Pt 5d and Ta 5d."], "structure": {"cell": {"a": 3.899, "c": 7.704}, "sites": [["Ta", "2a", 0, 0, 0], ["Pd", "2c", 0, 0.5, 0.25], ["Pt", "2d", 0, 0.5, 0.75], ["Cu", "2b", 0, 0, 0.5]], "relaxed_in": "r²SCAN", "starting_structure": "a calculated one from the Alexandria database"}, "values": {"filled_shells": {"Ta 5d": {"electrons_per_atom": 3.9, "centre_eV": -3.64, "lower_mark_eV": -6.5, "upper_mark_eV": -0.7}, "Pd 4d": {"electrons_per_atom": 9.2, "centre_eV": -4.4, "lower_mark_eV": -6.4, "upper_mark_eV": -2.4}, "Pt 5d": {"electrons_per_atom": 8.9, "centre_eV": -4.59, "lower_mark_eV": -6.4, "upper_mark_eV": -2.3}, "Cu 3d": {"electrons_per_atom": 9.7, "centre_eV": -3.43, "lower_mark_eV": -5.1, "upper_mark_eV": -2.3}}, "states_at_the_fermi_level_per_eV_per_atom": 0.37, "mean_states_per_eV_per_atom_in_ranges_from_the_fermi_level": {"−1.5 to 0 eV": 0.34, "−0.3 to 0 eV": 0.23, "0 to 0.3 eV": 0.8, "0 to 1.5 eV": 0.74}, "shares_at_the_fermi_level_percent": {"Ta 5d": 64, "Pd 4d": 11, "Pt 5d": 11, "Cu 3d": 3, "the rest": 12}, "states_at_the_fermi_level_per_eV_per_atom_of_its_element": {"Ta 5d": 0.94, "Pd 4d": 0.16, "Pt 5d": 0.16, "Cu 3d": 0.052}}, "ground_state": {"method": "r²SCAN", "program": "our DFT code", "energy_above_hull_meV_per_atom": 16, "magnetic_order": "none"}, "notes_on_the_results": {"notes": ["Within 1.5 eV of the Fermi level the density of states, per eV and atom and averaged over about 0.1 eV, is highest (0.99) at +0.25 eV. Within 1.5 eV of the Fermi level it is lowest (0.20) at −0.20 eV."]}, "run_times": {"this_property": ["Our DFT code, r²SCAN single point with density of states (4 atoms, 10×10×10 k-mesh, 19×19×19 k-mesh for the density of states): 48 s on 4 vCPUs (AMD EPYC)."]}}